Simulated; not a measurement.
{"formula": "Li3Ni3MnO8", "space_group": "P-1", "property": "effective masses", "method": {"name": "r²SCAN+U without spin–orbit coupling or phonons, as the bare bands' conductivity masses, averaged over each edge's carriers at 300 K", "program": "The DFT code and BoltzTraP2 26.3.1"}, "notes": ["A carrier's mass is the harmonic mean over directions.", "The distance to the next band is the least at one k-point, among the states within 0.1 eV of the edge.", "The moments are held in their order, which a real crystal may have lost at 300 K. Another order, even of nearly the same energy, can halve or double a heavy mass.", "Values are capped at 50 mₑ. A heavier mass is only rough, and the interpolation's noise can make it far too light.", "These masses can depend strongly on the U, and with the same U two codes differed by a quarter in one of our tests. Real carriers in such a crystal may hop as small polarons, which are left out.", "The remaining notes are on the crystal's structure and ground state.", "In our tests on oxides, the gap in r²SCAN with a U missed measured ones by 0.5 eV on average, and was about as often too wide as too narrow.", "r²SCAN+U can choose the wrong magnetic order, or give one to a crystal that really has none.", "With a U, an order of the d orbitals can distort a crystal far more than it really does."], "caution": "Some of these results are doubtful; see the notes after them.", "values": {"electron_mass_mₑ": 5.1, "electron_masses_by_direction_mₑ": {"at 6° from b": 2.1, "at 20° from the normal to the ab plane": 14, "at 15° from the normal to the bc plane": 24}, "electron_density_of_states_mass_mₑ": 5.0, "effective_density_of_conduction_states_at_300_K_per_cm3": 2.8e+20, "distance_to_the_next_conduction_band_of_its_spin_eV": 0.29, "hole_mass_mₑ": 3.7, "hole_masses_by_direction_mₑ": {"at 5° from [10−1]": 1.4, "at 19° from the normal to the ac plane": 15, "at 18° from [101]": "over 50"}, "hole_density_of_states_mass_mₑ": 6.3, "effective_density_of_valence_states_at_300_K_per_cm3": 4e+20, "distance_to_the_next_valence_band_of_its_spin_eV": 0.15}, "structure": {"cell": {"a": 5.647, "b": 5.733, "c": 5.772, "alpha": 60.56, "beta": 60.8, "gamma": 89.98}, "sites": [["Li", "1a", 0, 0, 0], ["Li", "1b", 0, 0, 0.5], ["Li", "1d", 0.5, 0, 0], ["Ni", "1c", 0, 0.5, 0], ["Ni", "1e", 0.5, 0.5, 0], ["Ni", "1g", 0, 0.5, 0.5], ["Mn", "1h", 0.5, 0.5, 0.5], ["O", "2i", 0.2081, 0.7048, 0.0534], ["O", "2i", 0.2472, 0.2821, 0.4951], ["O", "2i", 0.2512, 0.7271, 0.4867], ["O", "2i", 0.2555, 0.2835, 0.9598]], "relaxed_in": "r²SCAN+U (U = 2.4 eV on Ni and 1.7 eV on Mn)", "starting_structure": "a calculated one from the Materials Project"}, "ground_state": {"method": "r²SCAN+U", "program": "dft", "energy_above_hull_meV_per_atom": 28, "magnetic_order": "antiferromagnetic"}, "notes_on_the_results": {"notes": ["Holes: 1.36 mₑ at 5° from [10−1], 14.7 at 19° from the normal to the ac plane and 280 at 18° from [101], with a harmonic mean of 3.72. Their density-of-states mass, with all bands and valleys, is 6.35 mₑ. At the edge's own wavevector, the next band of its spin lies 0.23 eV lower. Among the states within 0.1 eV of the edge, that vertical distance falls to about 0.15 eV.", "The gap of these bands, 0.65 eV, is well under HSE06's, 1.98, but HSE06 can overstate the gaps of such compounds, so either may be the nearer.", "The magnetic cell is twice as large as the crystal's primitive cell. That folds the bands, so the next band can be the same one, brought from another wavevector.", "The remaining notes are on the crystal's structure and ground state.", "The crystal's relaxation began in space group C2/m with 15 atoms in the primitive cell, and didn't keep that symmetry.", "Against the structure on which the magnetic orders were first compared, the lowest one's relaxation shifts atoms by up to 0.09 Å."], "on_the_method": {"known_error": "We have no test on magnets or on bands as narrow as its electrons' and holes', whose masses depend strongly on the functional and the U, and whose real carriers often hop as small polarons."}}, "run_times": {"this_property": ["r²SCAN+U single point with band energies, 5 runs (30 atoms, 432 k-points, spin-polarised): from 2.5 min (bands at 99 k-points) to 6.8 min (bands at 320 k-points) on 16 vCPUs (Intel Xeon), summing to 25 min.", "BoltzTraP2, band interpolation and Boltzmann transport (30 atoms, 8 bands, 606 irreducible k-points): 10 s on 4 vCPUs (AMD EPYC).", "Together these used 6.6 vCPU-hours."]}}